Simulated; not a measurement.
{"formula": "Ti3AlC2", "space_group": "P6_3/mmc", "property": "the elastic constants, and the bulk, shear and Young's moduli", "method": {"name": "small strains, starting from the crystal as relaxed in optB88-vdW", "program": "VASP 6.6.1", "run_in": "optB88-vdW", "as_run": ["VASP strained the relaxed crystal, in optB88-vdW."], "in_general": "The cell is strained slightly along each independent direction, its atoms are relaxed, and the elastic constants are read from the stresses, in the ground state's own method and magnetic order. The moduli are Hill's means for a dense polycrystal at 0 K. They say how a perfect crystal gives at first, and nothing of when it yields or breaks. Our DFT code, VASP or ABINIT gives the forces and stresses, and our own scripts fit the constants to them. Outside our DFT code they also relax the atoms, and they correct VASP's stress for its cutoff."}, "notes": ["VASP strained the relaxed crystal, in optB88-vdW."], "values": {"bulk_modulus_in_GPa": 158, "shear_modulus_in_GPa": 126, "Young's_modulus_in_GPa": 299}, "structure": {"cell": {"a": 3.08, "c": 18.605}, "sites": [["Ti", "2a", 0, 0, 0], ["Ti", "4f", "1/3", "2/3", 0.1272], ["Al", "2b", 0, 0, 0.25], ["C", "4f", "1/3", "2/3", 0.5695]], "relaxed_in": "optB88-vdW", "starting_structure": "a calculated one from the Materials Project"}, "notes_on_the_results": {"notes": ["Elastic constants in GPa (atoms relaxed under strains of about 2%, x along a and y in the plane of a and b): C₁₁ = 352, C₁₂ = 76.0, C₁₃ = 70.2, C₃₃ = 292, C₄₄ = 117.", "A polycrystal, by Hill's mean: bulk modulus 158 GPa, shear modulus 126 GPa, Young's modulus 299 GPa, Poisson's ratio 0.19."]}, "run_times": {"this_calculation": ["The learned potential PET-OMat, finite-difference Hessian to precondition DFT's relaxation, 4 runs (12 atoms): 6 s each on 4 vCPUs (AMD EPYC), summing to 24 s.", "VASP, optB88-vdW relaxation in a fixed cell for the elastic constants, 4 runs (12 atoms, 1,444 k-points, 3 steps): 11 to 49 min each on 16 vCPUs, summing to 1.7 h.", "Together these used 27 vCPU-hours."]}}